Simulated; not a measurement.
{"formula": "SmMn6Sn6", "space_group": "P6/mmm", "property": "magnetic moments under pressure", "method": {"name": "r²SCAN, from cells of slightly less and more volume with the shape and atoms relaxed, at 0 K", "program": "our DFT code", "known_error": "In our tests of r²SCAN on three strongly magnetic metals, the net moment's fall with pressure was within 12% of the measured one in two of them, but three times too small in YFe₂, and in 29 crystals whose d ln m/d ln V was 1 or more, another meta-GGA found no magnetic order in half, and typically differed by a factor of two in the rest; none of those tests used our PAW files with 4f in the core."}, "notes": ["r²SCAN can give V, Cr or Mn moments that are too large, or that the real metal lacks, and may then make it far too soft. In one test, on ten metals in which a third or more of the atoms were of those elements and had at least 1 μB, three bulk moduli were 24 to 43% below the measured ones, and the rest within 18%.", "The values leave out spin–orbit coupling.", "The remaining notes are on the crystal's structure and ground state.", "Sm is calculated as trivalent, with its 4f electrons held in the core, so their moment and levels are left out. Its PAW file is pslibrary's, regenerated with an added f projector that was set by agreement with VASP.", "The ground state's values with spin–orbit coupling are our DFT code's without it, plus the changes that VASP finds in r²SCAN, since our DFT code can't add it with our PAW files that hold 4f electrons in the core.", "r²SCAN can give a metal moments that are too large, or that the real one lacks, and can choose the wrong order.", "r²SCAN's large moments on Mn made several metals' volumes over 5% too large in our tests."], "caution": "The crystal's structure or ground state is in some doubt; see the notes after the results.", "values": {"log_moment_slope_with_log_volume": 0.65, "hydrostatic_bulk_modulus_GPa": 59.9}, "structure": {"cell": {"a": 5.715, "c": 9.17}, "sites": [["Sm", "1a", 0, 0, 0], ["Mn", "6i", 0.5, 0, 0.2472], ["Sn", "2c", "1/3", "2/3", 0], ["Sn", "2d", "1/3", "2/3", 0.5], ["Sn", "2e", 0, 0, 0.3374]], "relaxed_in": "r²SCAN", "starting_structure": "a calculated one from the Materials Project"}, "ground_state": {"method": "r²SCAN", "program": "our DFT code", "energy_above_hull_meV_per_atom": 7, "magnetic_order_without_4f_moments": "ferromagnetic", "kind_of_order_is_decided_in_this_method": false}, "notes_on_the_results": {"notes": ["With 2% less and more volume (steps of 0.02 in ln V), and the shape and atoms relaxed, in the same magnetic order, the pressure changes by +1.21 and −1.19 GPa, which is a bulk modulus of 59.9 GPa. Each 1% of volume changes a by 0.37% and c by 0.26%.", "The integral of the spin density's size, which is 1.96 μB per atom, changes by −1.39% when squeezed and by +1.20% when stretched, so d ln m/d ln V is 0.65. The net moment changes by −0.406 and +0.339 μB per formula unit.", "The remaining notes are on the crystal's structure and ground state.", "The magnetic order is undecided, since the lowest states are too close to rank with confidence."]}, "run_times": {"this_property": ["Our DFT code, r²SCAN relaxation in a fixed cell, 5 runs (13 atoms, 486 k-points, spin-polarised): from 30 s (2 steps) to 51 s (4 steps) on 16 vCPUs (AMD EPYC), summing to 3.2 min."]}}